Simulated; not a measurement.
{"formula": "NiSiF6", "space_group": "P-31c", "property": "Bader charges", "method": {"name": "r²SCAN+U (U = 2.4 eV on Ni), with Bader's analysis of the density", "program": "our DFT code", "known_error": "In our tests on over 100 crystals, our DFT code's and VASP's mean charges of an element differed by 0.01 e in the median, and by about 0.3 e at most, in perchlorates, where our DFT code's match a calculation with all the electrons."}, "notes": ["A Bader charge is not an oxidation state: in a salt it's usually smaller, and in an alloy it also counts how the atoms share the space.", "Our own script averages the atoms' charges, and gives any maximum of the density on a bond between two like atoms of a non-metal or metalloid to those atoms.", "The remaining notes are on the crystal's structure and ground state.", "In our tests on five chlorides and bromides, the gap in r²SCAN with a U was up to 1.5 eV too narrow. We have tested no fluoride, whose gap may be several eV too narrow.", "r²SCAN+U can choose the wrong magnetic order, or give one to a crystal that really has none."], "caution": "The crystal's structure or ground state is in some doubt; see the notes after the results.", "structure": {"cell": {"a": 4.681, "c": 8.726}, "sites": [["Ni", "2c", "1/3", "2/3", 0.25], ["Si", "2b", 0, 0, 0], ["F", "12i", 0.0107, 0.3009, 0.1121]], "relaxed_in": "r²SCAN+U (U = 2.4 eV on Ni)", "starting_structure": "a calculated one from the Alexandria database"}, "values": {"mean_charges_e": {"Ni": 1.57, "Si": 3.42, "F": -0.83}, "mean_basin_volumes_Å3": {"Ni": 8.9, "Si": 2.3, "F": 11.9}}, "ground_state": {"method": "r²SCAN+U", "program": "our DFT code", "energy_above_hull_meV_per_atom": 20, "magnetic_order": "antiferromagnetic", "kind_of_order_is_decided_in_this_method": false}, "notes_on_the_results": {"notes": ["The remaining notes are on the crystal's structure and ground state.", "The crystal lies 20 meV per atom above another structure of this formula, one built by analogy with a form of NiSnF₆, in space group R-3.", "The magnetic order is undecided, since the lowest states are too close to rank with confidence.", "The gap depends on the order: in r²SCAN+U and on the same k-points, another state, with a net moment of 2.0 μB per formula unit, has a gap that is 0.17 eV narrower."]}, "run_times": {"this_property": ["Our DFT code, r²SCAN+U single point with Bader charges (16 atoms, 320 k-points, spin-polarised): 33 s on 16 vCPUs (AMD EPYC)."]}}